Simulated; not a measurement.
{"formula": "Na4NpTa3N8", "space_group": "R-3m", "property": "orbital make-up of the electronic states", "method": {"name": "r²SCAN, with Löwdin's projections of the states", "program": "our DFT code", "known_error": "In our tests on 61 crystals, our DFT code and VASP agreed within 0.05 eV on a centre and 1 point on a share nine times in ten, but another choice of orbitals often changes a share by 10 to 60% of itself, and typically moves a centre by 0.1 eV, or by 0.3 for an early metal's d and 0.7 for a metal's p."}, "notes": ["Our DFT code projects the states on free atoms' orbitals, made orthogonal by Löwdin's method, and our own script averages over energy, so counts and shares are approximate.", "A shell's centre is the mean energy of the middle 80% of its filled states, over all its element's atoms, and its marks are the means around their 10% and 90% points. Its count includes its share of the bonds, so a formally empty shell has one too.", "What a shell has below the lowest energy that is counted, as in the 2s bands of N, O and F, is left out, so its count can be short.", "Energies are from the Fermi level, and states are counted down to −12 eV. A shell may have gaps between its marks, so its centre is a mean and needn't be a level. Weight in a distant band can pull a mark far out, and the centre too.", "In reality the 5f states of Np are much changed by spin–orbit coupling and by correlation, which are left out, so their figures are only a rough guide.", "Densities of states are of both spins, and are converged to about 5%, except beside narrow peaks and in dips. Those at the Fermi level are averaged over about 0.1 eV, so beside a steep edge they take in its tail.", "The rest of the states lies in shells that aren't named, such as most elements' outer s, or in no orbital, as between the atoms. Most metals' empty p shells aren't projected on, so their neighbours' counts and shares take in part of that weight.", "The d shell of Np is wide enough to take in part of the neighbours' states, so its weight in the filled states and at the Fermi level can be too high.", "These states are calculated without spin–orbit coupling, which would split Ta 5d.", "The remaining notes are on the crystal's structure and ground state.", "A partly filled 5f shell has several states in r²SCAN, and a calculation can end in one that is up to 0.1 eV per atom above the lowest, with another gap and another ranking of the magnetic orders. In our tests, r²SCAN's volumes for metals with moments on uranium, plutonium or americium ran from 6% too small to 15% too large.", "The ground state's moments on neptunium are the spins alone, without the orbital moments that spin–orbit coupling brings. The real moments on neptunium, and their order, may be quite different, and in many such metals they vanish.", "r²SCAN can give a metal moments that are too large, or that the real one lacks, and can choose the wrong order."], "caution": "The crystal's structure or ground state is in some doubt; see the notes after the results.", "values": {"filled_shells": {"Np 6d": {"electrons_per_atom": 1.8, "centre_eV": -4.85, "lower_mark_eV": -6.4, "upper_mark_eV": -3.0}, "Np 5f": {"electrons_per_atom": 3.8, "centre_eV": -2.08, "lower_mark_eV": -4.3, "upper_mark_eV": -0.3}, "Ta 5d": {"electrons_per_atom": 2.6, "centre_eV": -4.73, "lower_mark_eV": -6.1, "upper_mark_eV": -2.6}, "N 2p": {"electrons_per_atom": 4.1, "centre_eV": -3.8, "lower_mark_eV": -5.7, "upper_mark_eV": -1.9}}, "states_at_the_fermi_level_per_eV_per_atom": 0.17, "mean_states_per_eV_per_atom_in_ranges_from_the_fermi_level": {"−1.5 to 0 eV": 0.089, "−0.3 to 0 eV": 0.19, "0 to 0.3 eV": 0.12, "0 to 1.5 eV": 0.4}, "shares_at_the_fermi_level_percent": {"Np 5f": 56, "Ta 5d": 27, "N 2p": 11, "Np 6d": 1, "the rest": 4}, "states_at_the_fermi_level_per_eV_per_atom_of_its_element": {"Np 6d": 0.022, "Np 5f": 1.57, "Ta 5d": 0.25, "N 2p": 0.039}}, "structure": {"cell": {"a": 6.401, "c": 16.92}, "sites": [["Na", "3a", 0, 0, 0], ["Na", "9e", 0.5, 0, 0], ["Np", "3b", 0, 0, 0.5], ["Ta", "9d", 0.5, 0, 0.5], ["N", "6c", 0, 0, 0.2311], ["N", "18h", 0.1611, 0.8389, 0.1029]], "relaxed_in": "r²SCAN", "starting_structure": "a calculated one from the Alexandria database"}, "ground_state": {"method": "r²SCAN", "program": "our DFT code", "energy_above_hull_meV_per_atom": 27, "magnetic_order": "ferromagnetic", "kind_of_order_is_decided_in_this_method": false}, "notes_on_the_results": {"notes": ["Within 1.5 eV of the Fermi level the density of states, per eV and atom and averaged over about 0.1 eV, is highest (0.71) at the upper end of that range. Unaveraged, it is under 0.002, as in a gap or a very light band, from about −1.12 to −0.37 eV.", "The remaining notes are on the crystal's structure and ground state.", "The magnetic order is undecided, since the lowest states are too close to rank with confidence.", "The ground state's Fermi level lies about 0.4 eV above a gap of about 0.8 eV, with 1 electron between them for every 16 atoms. DFT can miss strong correlation in the 5f bands of neptunium, so the real states at the Fermi level may be quite different."]}, "run_times": {"this_property": ["Our DFT code, r²SCAN single point with density of states (16 atoms, 7×7×7 k-mesh, 2,028-point k-mesh for the density of states, spin-polarised): 4.4 min on 16 vCPUs (Intel Xeon)."]}}